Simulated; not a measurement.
{"material": "amorphous SiO₂/largely crystalline HfO₂ with an oxide layer of 75% Ce and 25% Tc", "family": "dipole layers between amorphous silica and largely crystalline hafnia", "design": {"dopant": "Ce", "codopant": "Tc", "share": 25}, "added_cations_1e14_per_cm2": {"Ce": 5.44, "Tc": 1.81}, "method": "Learned potentials made this structure. NEP89 quenched the two films, and PET-MAD relaxed them, and then, with every mass set to 25 u, melted the middle of the stack at 5000 K, held it at 3200 K for 4.5 ps, cooled it to 1400 K in 9 ps and then to 100 K, and relaxed it. r²SCAN at 500 eV (PAW, Γ point, dipole correction) then relaxed it for up to 12 steps, towards 0.12 eV/Å. Atoms tagged 0 stayed where the potentials put them, and those tagged 2 moved as one body. The undoped stacks' and crystalline oxides' values were calculated beforehand in the DFT code, with the same PAW files. A threshold shift is the vacuum step of a blank, which is the same stack with a layer of HfO₂, less this stack's. In trials with Tc alone, no chain of bonds joined the silica to the hafnia in 8 of 11 cells. The shift of such a cell is that of two separate faces with the oxide between them, and not of a bonded gate stack.", "check_against_measurements": "This method missed its check: for six elements, differences between mean shifts were 0.32 V off, where 0.25 was allowed and predicting no change gives 0.44. That supports a large change's direction, and not its size. The other quantities are unchecked. No measured shift was compared for Ce. No measured shift was compared for Tc.", "limits": "There is no silicon channel, gate metal or fixed charge, and the layer was put at the interface by hand. The potentials have no explicit long-range electrostatics. PET-MAD's energies favour large dipoles more than r²SCAN's do, so it probably exaggerates differences between layers. The slab's free faces can set its gap. The melt's height is fixed by an assumed volume for each oxide, which the added thickness mostly repeats.", "note": "This is one small glass. Its step scatters from glass to glass by 0.6 to 1.2 V, depending on the layer, so only the mean of many is a prediction. A state's shares are as the DFT code divides it among the atoms, and another division would give other shares.", "zero_of_the_shifts": "The blank only adds HfO₂ to HfO₂, which should shift nothing, yet its vacuum step lies 0.26 ± 0.05 V from that of the stack with no layer, for an unknown cause. So the zero of these shifts is unsure by about that much, and those from the blank were mostly more negative than the measured ones.", "threshold_shift_of_all_cells_V": {"mean": -0.52, "standard_error": 0.061, "cells": 114, "mean_from_the_stack_with_no_layer": -0.253}, "r2SCAN": {"vacuum_step_hafnia_less_silica_eV": 0.577, "slab_gap_eV": 1.07, "highest_filled_state_shares": {"O": 0.93, "Si": 0.07, "Hf": 0.0, "Ce": 0.0, "Tc": 0.0}, "lowest_empty_state_shares": {"O": 0.03, "Si": 0.0, "Hf": 0.0, "Ce": 0.96, "Tc": 0.0}, "threshold_shift_V": -1.493, "largest_force_left_eV_per_angstrom": 0.104, "dopants": {"Ce": {"effective_coordination_number": 4.5, "oxygen_bond_angstrom": 2.153, "share_of_its_oxygens_on_Si": 0.25, "share_of_its_oxygens_on_Hf": 0.54}, "Tc": {"effective_coordination_number": 4.12, "oxygen_bond_angstrom": 1.742, "share_of_its_oxygens_on_Si": 0.0, "share_of_its_oxygens_on_Hf": 0.22}}, "Si_O_Si_bridges": 43, "oxygens_on_one_Si": 9, "O_O_bonds": 0}, "structure_from_the_learned_potentials": {"cell_angstrom": [10.5, 10.5, 31.0], "elements": "O O O O O O O O O O Si O O Si O Si O Si Si Si O O Si O Si Si O O O O O O O O O Si Si Si Si O O O O Si Si Si Si O O O O O O Si O Si Si Si O Si Si O O O Si O O O O O O O O O Hf O O Hf O O O O Hf Hf O Hf Hf O O O O O O O Hf Hf Hf O O O Hf O O O O Hf O O O O O Hf Hf O O O O Hf O O O Hf Hf O O Hf Hf O O O Hf O Hf O O Hf Hf O Hf O Hf O O O Ce Ce O O O O O Ce Ce O O O Ce O O O Tc Ce O O O O O O O Tc O", "tags": "111111010110011001101100110001111110100000001100101011010100010101000000212212122222111121121111122112211112221212222211212122112222211111212211111111111111111111111111111", "positions_angstrom": [[1.778, 6.178, 11.982], [3.336, 4.236, 12.61], [0.347, 2.835, 11.646], [1.066, 0.513, 10.426], [9.809, 5.21, 11.328], [0.073, 4.803, 13.488], [4.453, 9.65, 7.087], [7.292, 10.222, 15.935], [8.537, 1.467, 6.639], [8.324, 7.266, 10.645], [3.598, 2.685, 12.677], [7.376, 3.233, 5.326], [0.946, 4.693, 7.328], [6.372, 0.86, 15.29], [5.924, 0.212, 10.964], [6.876, 3.673, 9.249], [5.668, 2.308, 6.851], [5.648, 0.762, 12.504], [1.37, 2.133, 10.654], [7.638, 4.477, 6.367], [7.467, 4.759, 10.27], [6.986, 2.118, 9.67], [7.037, 1.801, 6.111], [3.736, 7.984, 9.146], [3.379, 1.386, 15.543], [10.216, 10.214, 9.901], [4.227, 7.091, 6.74], [0.634, 2.072, 6.919], [2.06, 8.692, 7.221], [9.294, 9.684, 11.115], [3.196, 2.121, 14.104], [5.126, 2.283, 12.334], [4.616, 4.804, 15.85], [2.027, 0.559, 15.759], [2.053, 8.805, 11.943], [10.15, 5.696, 7.351], [8.785, 8.287, 11.858], [1.544, 3.213, 7.657], [5.978, 0.838, 9.498], [6.539, 0.26, 5.734], [0.088, 8.867, 9.053], [5.784, 6.479, 8.716], [7.687, 3.846, 7.865], [4.573, 2.698, 7.977], [3.35, 5.769, 12.146], [4.842, 7.015, 9.969], [0.469, 8.68, 7.471], [9.09, 5.178, 6.226], [4.021, 5.798, 10.648], [5.279, 3.87, 8.891], [5.255, 8.054, 11.103], [10.352, 9.984, 6.695], [2.786, 1.934, 11.439], [9.757, 3.736, 12.486], [9.738, 0.863, 8.826], [0.277, 6.072, 12.486], [5.798, 6.813, 7.109], [8.716, 5.779, 10.224], [4.536, 1.378, 8.932], [9.944, 0.983, 7.225], [3.575, 8.362, 7.557], [7.588, 8.491, 12.879], [6.461, 5.6, 6.28], [8.38, 3.16, 12.756], [6.073, 9.755, 6.95], [6.716, 0.717, 13.685], [9.519, 5.755, 8.844], [6.605, 8.215, 6.798], [3.15, 3.108, 7.316], [6.627, 10.364, 8.366], [1.504, 2.949, 9.244], [10.481, 7.232, 6.954], [4.617, 1.26, 23.857], [4.517, 7.629, 19.925], [1.115, 7.981, 25.247], [1.112, 9.235, 23.663], [9.868, 5.138, 21.988], [6.364, 5.397, 24.146], [4.808, 8.026, 15.802], [1.117, 6.51, 23.859], [6.363, 4.022, 25.616], [8.111, 9.237, 23.664], [9.864, 5.398, 24.146], [4.617, 2.73, 25.248], [1.142, 7.531, 20.011], [2.854, 6.369, 20.376], [6.331, 1.091, 20.377], [1.207, 5.059, 20.083], [8.114, 6.512, 23.856], [6.33, 0.858, 18.236], [2.946, 2.602, 21.708], [1.118, 3.984, 23.667], [9.84, 10.313, 21.965], [6.38, 10.33, 22.035], [1.111, 8.94, 21.542], [9.911, 6.333, 20.325], [2.877, 1.073, 20.232], [2.866, 1.582, 25.674], [2.864, 4.023, 25.625], [6.305, 2.602, 21.816], [1.172, 3.688, 21.52], [9.86, 1.583, 25.674], [2.867, 6.833, 25.674], [6.37, 7.791, 21.666], [8.807, 6.052, 15.685], [6.44, 6.371, 20.173], [6.358, 5.169, 21.931], [6.364, 9.273, 25.622], [8.115, 1.265, 23.848], [4.615, 6.512, 23.855], [1.227, 2.309, 19.921], [9.862, 0.147, 24.147], [4.631, 3.756, 21.508], [6.363, 6.831, 25.673], [9.865, 6.833, 25.672], [4.621, 9.236, 23.662], [4.612, 3.985, 23.665], [2.864, 0.147, 24.146], [2.834, 10.363, 21.959], [9.861, 2.674, 21.728], [1.114, 1.26, 23.863], [4.62, 8.912, 21.596], [4.616, 7.981, 25.246], [2.867, 7.801, 21.843], [2.865, 9.274, 25.615], [8.115, 2.731, 25.243], [7.786, 9.902, 17.822], [8.223, 7.534, 19.952], [8.115, 3.989, 23.661], [6.369, 1.58, 25.671], [8.114, 7.982, 25.248], [9.863, 4.025, 25.618], [6.367, 0.145, 24.146], [4.623, 5.095, 19.973], [9.605, 0.482, 18.015], [8.142, 8.894, 21.548], [8.071, 3.745, 21.53], [9.461, 8.534, 17.006], [1.115, 2.733, 25.251], [8.095, 5.081, 20.041], [2.866, 5.395, 24.151], [9.86, 9.274, 25.619], [7.94, 2.364, 19.951], [7.934, 10.196, 19.98], [1.132, 10.086, 17.462], [9.83, 1.186, 20.117], [6.435, 8.443, 18.085], [4.512, 10.145, 12.892], [4.071, 6.684, 17.619], [4.656, 10.262, 20.117], [4.142, 6.671, 13.201], [5.618, 8.113, 13.726], [3.308, 9.685, 11.037], [6.393, 5.516, 17.753], [2.362, 8.53, 17.526], [4.761, 0.436, 15.531], [5.488, 2.982, 17.627], [4.678, 2.355, 19.804], [9.888, 7.802, 21.809], [10.078, 6.016, 18.136], [5.335, 6.202, 16.482], [4.403, 9.087, 17.934], [0.873, 6.836, 15.76], [3.02, 0.421, 18.277], [6.488, 6.536, 15.131], [10.035, 7.493, 12.602], [3.719, 2.499, 16.692], [1.153, 10.226, 19.952], [2.917, 5.138, 22.009], [9.93, 6.849, 16.625], [6.528, 2.344, 15.908]]}, "structure_after_r2SCAN": {"cell_angstrom": [10.5, 10.5, 31.0], "elements": "O O O O O O O O O O Si O O Si O Si O Si Si Si O O Si O Si Si O O O O O O O O O Si Si Si Si O O O O Si Si Si Si O O O O O O Si O Si Si Si O Si Si O O O Si O O O O O O O O O Hf O O Hf O O O O Hf Hf O Hf Hf O O O O O O O Hf Hf Hf O O O Hf O O O O Hf O O O O O Hf Hf O O O O Hf O O O Hf Hf O O Hf Hf O O O Hf O Hf O O Hf Hf O Hf O Hf O O O Ce Ce O O O O O Ce Ce O O O Ce O O O Tc Ce O O O O O O O Tc O", "tags": "111111010110011001101100110001111110100000001100101011010100010101000000212212122222111121121111122112211112221212222211212122112222211111212211111111111111111111111111111", "positions_angstrom": [[1.775, 6.12, 11.939], [3.395, 4.211, 12.588], [0.352, 2.805, 11.631], [1.104, 0.507, 10.397], [9.813, 5.191, 11.309], [0.072, 4.761, 13.464], [4.453, 9.65, 7.087], [7.549, 10.161, 15.809], [8.537, 1.467, 6.639], [8.361, 7.281, 10.631], [3.684, 2.661, 12.654], [7.376, 3.233, 5.326], [0.946, 4.693, 7.328], [6.607, 0.803, 15.21], [5.967, 0.156, 10.933], [6.876, 3.673, 9.249], [5.668, 2.308, 6.851], [5.733, 0.734, 12.47], [1.397, 2.121, 10.656], [7.638, 4.477, 6.367], [7.462, 4.773, 10.26], [6.986, 2.117, 9.663], [7.037, 1.801, 6.111], [3.736, 7.984, 9.146], [3.603, 1.276, 15.503], [10.242, 10.22, 9.902], [4.227, 7.091, 6.74], [0.634, 2.072, 6.919], [2.06, 8.692, 7.221], [9.345, 9.687, 11.129], [3.379, 2.085, 14.098], [5.186, 2.239, 12.231], [4.873, 4.62, 15.747], [2.304, 0.368, 15.663], [1.988, 8.794, 11.909], [10.15, 5.696, 7.351], [8.825, 8.286, 11.858], [1.544, 3.213, 7.657], [5.978, 0.838, 9.498], [6.539, 0.26, 5.734], [0.088, 8.867, 9.053], [5.784, 6.479, 8.716], [7.687, 3.846, 7.865], [4.573, 2.698, 7.977], [3.352, 5.746, 12.128], [4.839, 7.012, 9.963], [0.469, 8.68, 7.471], [9.09, 5.178, 6.226], [4.01, 5.794, 10.621], [5.279, 3.87, 8.891], [5.28, 8.038, 11.089], [10.352, 9.984, 6.695], [2.808, 1.924, 11.446], [9.753, 3.712, 12.451], [9.738, 0.863, 8.826], [0.284, 6.035, 12.475], [5.798, 6.813, 7.109], [8.719, 5.782, 10.224], [4.536, 1.378, 8.932], [9.944, 0.983, 7.225], [3.575, 8.362, 7.557], [7.625, 8.51, 12.859], [6.461, 5.6, 6.28], [8.365, 3.143, 12.666], [6.073, 9.755, 6.95], [6.861, 0.726, 13.586], [9.519, 5.755, 8.844], [6.605, 8.215, 6.798], [3.15, 3.108, 7.316], [6.627, 10.364, 8.366], [1.504, 2.949, 9.244], [10.481, 7.232, 6.954], [4.885, 0.97, 23.781], [4.793, 7.382, 19.829], [1.383, 7.691, 25.17], [1.38, 8.945, 23.587], [10.134, 4.864, 21.902], [6.632, 5.106, 24.07], [4.899, 7.856, 15.77], [1.385, 6.219, 23.782], [6.631, 3.732, 25.54], [8.379, 8.947, 23.587], [10.132, 5.108, 24.07], [4.885, 2.439, 25.172], [1.404, 7.269, 19.94], [3.114, 6.105, 20.283], [6.597, 0.836, 20.321], [1.469, 4.798, 20.001], [8.382, 6.222, 23.78], [6.603, 0.706, 18.156], [3.219, 2.323, 21.641], [1.386, 3.694, 23.59], [10.095, 10.035, 21.872], [6.661, 10.053, 21.95], [1.37, 8.669, 21.462], [10.168, 6.075, 20.252], [3.119, 0.811, 20.175], [3.134, 1.292, 25.598], [3.132, 3.733, 25.548], [6.555, 2.322, 21.76], [1.436, 3.426, 21.442], [10.128, 1.293, 25.597], [3.135, 6.543, 25.598], [6.625, 7.518, 21.601], [8.949, 5.834, 15.667], [6.701, 6.095, 20.127], [6.62, 4.888, 21.86], [6.632, 8.983, 25.546], [8.383, 0.975, 23.772], [4.883, 6.222, 23.779], [1.495, 2.052, 19.854], [10.13, -0.143, 24.071], [4.892, 3.492, 21.449], [6.631, 6.541, 25.597], [10.133, 6.543, 25.596], [4.889, 8.946, 23.585], [4.88, 3.694, 23.589], [3.132, -0.143, 24.07], [3.096, 10.082, 21.881], [10.13, 2.409, 21.657], [1.382, 0.97, 23.787], [4.884, 8.644, 21.522], [4.884, 7.691, 25.17], [3.139, 7.526, 21.748], [3.133, 8.984, 25.539], [8.383, 2.441, 25.166], [8.033, 9.739, 17.702], [8.462, 7.275, 19.87], [8.383, 3.699, 23.584], [6.637, 1.29, 25.595], [8.382, 7.692, 25.171], [10.131, 3.735, 25.542], [6.635, -0.146, 24.07], [4.911, 4.823, 19.884], [9.862, 0.264, 17.915], [8.396, 8.631, 21.459], [8.339, 3.476, 21.463], [9.638, 8.324, 16.921], [1.383, 2.443, 25.174], [8.354, 4.811, 19.964], [3.134, 5.105, 24.075], [10.128, 8.984, 25.542], [8.197, 2.106, 19.907], [8.177, 9.937, 19.863], [1.365, 9.907, 17.366], [10.09, 0.926, 20.059], [6.671, 8.296, 17.873], [4.585, 10.143, 12.892], [4.251, 6.398, 17.565], [4.922, 10.018, 20.05], [4.103, 6.692, 13.158], [5.685, 8.032, 13.781], [3.343, 9.631, 11.132], [6.643, 5.362, 17.662], [2.553, 8.319, 17.485], [5.009, 0.367, 15.454], [5.707, 2.779, 17.645], [4.943, 2.113, 19.733], [10.141, 7.529, 21.721], [10.336, 5.814, 18.046], [5.532, 6.016, 16.426], [4.606, 8.864, 17.914], [1.011, 6.665, 15.602], [3.293, 0.209, 18.196], [6.631, 6.458, 15.01], [10.052, 7.458, 12.603], [3.914, 2.356, 16.684], [1.424, 9.971, 19.868], [3.19, 4.863, 21.914], [10.114, 6.642, 16.544], [6.758, 2.267, 15.874]]}, "run_times": ["melt and quench of 2 cells with the learned potential PET-MAD, 64 runs (171 atoms): 2,659 to 7,281 s each on 4 vCPUs (AMD EPYC, Intel Xeon).", "r²SCAN relaxation, 127 runs (171 atoms): 703 to 15,956 s each on 16 vCPUs (AMD EPYC, Intel Xeon).", "HSE06 single point, 4 runs (171 atoms): 905 to 3,491 s each on 16 vCPUs (AMD EPYC, Intel Xeon).", "r²SCAN relaxation, with no result as it passed its time limit: 21,604 s on 16 vCPUs (AMD EPYC)."]}